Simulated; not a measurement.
{"formula": "C13H13ClN4O7", "space_group": "P-1", "property": "relaxed structure and formation energy", "method": {"name": "r²SCAN+rVV10", "program": "dft", "known_error": "On molecular and organic crystals with hydrogen in our tests, none with a Hubbard U, it put 14 formation energies 0.1 eV per atom below their measured enthalpies, and made volumes 5% too small, on average. Its competing phases and elements may have used any of our builds. Put on one zero, their energies agreed within 0.13 meV per atom in nine of ten, but about one magnetic run in fifty ended in another state."}, "notes": ["The hull is built from a list of measured and predicted phases of these elements, in the same method. Most of those were relaxed by a learned potential and then loosely by DFT, which in a few left the potential's cell as it was.", "The formation energy leaves out zero-point energy, which matters with so much hydrogen, and in our tests those of compounds rich in N–H bonds lay 0.06 to 0.19 eV per atom below their measured enthalpies.", "The cohesive energy is relative to free atoms, and not to free molecules.", "An organic compound can lie far above the hull and still keep, since its bonds change only over high barriers.", "The groups are judged by their atoms' distances, and leave out bonds to metals.", "A label such as C1 counts that element's sites, in the structure's order.", "The formation energy is relative to graphite, H₂ molecules, O₂ molecules, N₂ molecules and Cl₂ molecules.", "Our list of phases has no other structure of this formula, so none was compared.", "In a crystal of molecules, the gap in r²SCAN+rVV10 was typically 35 to 45% narrower than by G₀W₀ in our tests."], "values": {"formation_energy_eV_per_atom": -0.173, "energy_above_hull_meV_per_atom": 486, "cohesive_energy_eV_per_atom": 4.67, "band_gap_eV": 2.44, "gap_is_direct": false, "least_direct_gap_eV": 2.48, "density_g_per_cm3": 1.68, "volume_Å3_per_atom": 9.69, "magnetic_order": "none", "covalent_groups_of_non_metals_per_formula_unit": {"C13H13N4O3": 1, "ClO4": 1}, "dimensions_of_bonding": 0, "is_polar": false, "nearest_neighbours_Å": {"H–N": 1.02, "C–H": 1.08, "C–O": 1.23, "O–N": 1.23, "C–N": 1.34, "C–C": 1.38, "O–Cl": 1.44}, "neighbours": {"C1, C3, C4, C6, C9 and C11": "1 H at 1.08 Å and 2 C at 1.38 to 1.41 Å (C–C–C 119 to 121°)", "C2 and C7": "2 C at 1.39 to 1.41 Å and 1 N at 1.38 to 1.44 Å", "C5": "2 H at 1.09 Å (108° apart), 1 N at 1.45 Å and 1 C at 1.51 Å (N–C–C 112°)", "C8": "3 C (1 at 1.38, 1 at 1.39 and 1 at 1.51 Å)", "C10 and C12": "1 H at 1.08 Å, 1 N at 1.34 Å and 1 C at 1.38 Å (N–C–C 119 to 120°)", "C13": "1 O at 1.23 Å and 2 N at 1.35 and 1.38 Å", "H1, H2, H3, H4, H5, H6, H8, H9, H10 and H12": "1 C at 1.08 to 1.09 Å", "H7, H11 and H13": "1 N at 1.02 Å, facing 1 O at 1.86 to 1.93 Å (N–H···O 135 to 173°)", "O1, O2, O3 and O6": "1 Cl at 1.44 to 1.47 Å", "O4 and O5": "1 N at 1.23 Å", "O7": "1 C at 1.23 Å", "N1": "2 O at 1.23 Å (123° apart) and 1 C at 1.44 Å", "N2, N3 and N4": "1 H at 1.02 Å and 2 C at 1.34 to 1.45 Å (C–N–C 120 to 128°)", "Cl": "4 O (2 at 1.44, 1 at 1.46 and 1 at 1.47 Å)"}, "lowest_mixture_of_other_formulas": [{"formula": "NH4HCO3", "space_group": "Pccn", "share_of_atoms": 0.395, "formation_energy_eV_per_atom": -0.965, "structure_is_from": "the Materials Project"}, {"formula": "C", "share_of_atoms": 0.25}, {"formula": "NH4Cl", "space_group": "P-43m", "share_of_atoms": 0.158, "formation_energy_eV_per_atom": -0.706, "structure_is_from": "the Materials Project"}, {"formula": "C3H3O3N3", "space_group": "C2/c", "share_of_atoms": 0.158, "formation_energy_eV_per_atom": -0.711, "structure_is_from": "the Materials Project"}, {"formula": "CO2", "space_group": "Pa-3", "share_of_atoms": 0.04, "formation_energy_eV_per_atom": -1.384, "structure_is_from": "the Materials Project"}], "energy_above_that_mixture_meV_per_atom": 486}, "structure": {"cell": {"a": 8.144, "b": 10.171, "c": 10.822, "alpha": 114.82, "beta": 107.83, "gamma": 97.96}, "sites": [["C", "2i", 0.0092, 0.3435, 0.34], ["C", "2i", 0.0448, 0.593, 0.7513], ["C", "2i", 0.062, 0.546, 0.2802], ["C", "2i", 0.1717, 0.4172, 0.4633], ["C", "2i", 0.2081, 0.3004, 0.0403], ["C", "2i", 0.2236, 0.6205, 0.4041], ["C", "2i", 0.2819, 0.557, 0.4968], ["C", "2i", 0.2766, 0.2266, 0.9215], ["C", "2i", 0.2979, 0.083, 0.882], ["C", "2i", 0.3233, 0.3014, 0.8507], ["C", "2i", 0.3615, 0.0174, 0.7728], ["C", "2i", 0.4035, 0.0959, 0.7037], ["C", "2i", 0.4714, 0.3912, 0.27], ["H", "2i", 0.0192, 0.5951, 0.2091], ["H", "2i", 0.0741, 0.765, 0.6866], ["H", "2i", 0.0646, 0.2398, -0.0016], ["H", "2i", 0.2135, 0.3669, 0.5328], ["H", "2i", 0.2215, 0.4185, 0.0673], ["H", "2i", 0.2662, 0.0223, 0.9377], ["H", "2i", 0.246, 0.2096, 0.1884], ["H", "2i", 0.3064, 0.7293, 0.43], ["H", "2i", 0.3174, 0.4151, 0.8765], ["H", "2i", 0.3797, 0.9063, 0.7424], ["H", "2i", 0.4191, 0.2971, 0.6988], ["H", "2i", 0.4546, 0.054, 0.6184], ["H", "2i", 0.5221, 0.7275, 0.6156], ["O", "2i", 0.0767, 0.0646, 0.4052], ["O", "2i", 0.1267, 0.0329, 0.1905], ["O", "2i", 0.191, 0.8673, 0.2874], ["O", "2i", 0.2503, 0.6266, 0.9713], ["O", "2i", 0.3145, 0.7867, 0.8968], ["O", "2i", 0.3761, 0.1248, 0.4208], ["O", "2i", 0.4544, 0.505, 0.7444], ["N", "2i", 0.2134, 0.6734, 0.8809], ["N", "2i", 0.3033, 0.2942, 0.1737], ["N", "2i", 0.3832, 0.2343, 0.7447], ["N", "2i", 0.4486, 0.6377, 0.6155], ["Cl", "2i", 0.1896, 0.0208, 0.3257]], "relaxed_in": "r²SCAN+rVV10", "before_relaxation": {"source": "a measured one from the Crystallography Open Database", "space_group": "P-1", "cell": {"a": 8.586, "b": 10.343, "c": 10.905, "alpha": 113.51, "beta": 108.28, "gamma": 99.45}, "sites": [["C", "2i", 0.0157, 0.3493, 0.3381], ["C", "2i", 0.0347, 0.5867, 0.7514], ["C", "2i", 0.0705, 0.5482, 0.2792], ["C", "2i", 0.1723, 0.4215, 0.4598], ["C", "2i", 0.2237, 0.2994, 0.0451], ["C", "2i", 0.2258, 0.6202, 0.4012], ["C", "2i", 0.2816, 0.5573, 0.4926], ["C", "2i", 0.2858, 0.2277, 0.9264], ["C", "2i", 0.3013, 0.0866, 0.8849], ["C", "2i", 0.3297, 0.3015, 0.8567], ["C", "2i", 0.3585, 0.0251, 0.7773], ["C", "2i", 0.3987, 0.1022, 0.711], ["C", "2i", 0.4778, 0.392, 0.2751], ["H", "2i", 0.034, 0.59, 0.221], ["H", "2i", 0.052, 0.754, 0.682], ["H", "2i", 0.111, 0.245, 0.015], ["H", "2i", 0.204, 0.378, 0.516], ["H", "2i", 0.244, 0.41, 0.071], ["H", "2i", 0.278, 0.032, 0.924], ["H", "2i", 0.278, 0.229, 0.185], ["H", "2i", 0.287, 0.709, 0.423], ["H", "2i", 0.323, 0.392, 0.875], ["H", "2i", 0.363, 0.935, 0.755], ["H", "2i", 0.416, 0.295, 0.724], ["H", "2i", 0.427, 0.069, 0.635], ["H", "2i", 0.497, 0.711, 0.613], ["O", "2i", 0.0904, 0.0509, 0.3926], ["O", "2i", 0.1353, 0.0304, 0.1885], ["O", "2i", 0.1939, 0.8656, 0.278], ["O", "2i", 0.2381, 0.6138, 0.9658], ["O", "2i", 0.2974, 0.7794, 0.9002], ["O", "2i", 0.3729, 0.1141, 0.4115], ["O", "2i", 0.4517, 0.5042, 0.7382], ["N", "2i", 0.2001, 0.6655, 0.881], ["N", "2i", 0.319, 0.2951, 0.1783], ["N", "2i", 0.384, 0.2378, 0.7516], ["N", "2i", 0.4436, 0.6368, 0.6121], ["Cl", "2i", 0.1976, 0.0121, 0.3159]]}}, "measured": ["Measured at 100 K: a = 8.586 Å, b = 10.343 Å, c = 10.905 Å, α = 113.51°, β = 108.28° and γ = 99.45° (Marivel et al., Crystal Growth & Design, 2011; COD 4500493). The relaxed volume is 7.4% smaller. In the measured cell, the relaxed fractional coordinates put every atom but H within 0.23 Å of its measured place, and every H within 0.37 Å. A measured place of H is often rough, above all where it was found with X-rays, which hardly see H and put it too near the atom that it is bonded to. One Cl atom's 4 nearest O in the measured crystal lie at a mean of 1.42 Å, and in the relaxed one the same atoms lie at a mean of 1.45 Å. Either the calculation or the measurement may be at fault, since published coordinates are often much less sure than the cell."], "notes_on_the_results": {"notes": ["DFT reaches this structure both by itself and after a learned potential has taken the relaxation's first steps. No distortion of lower symmetry was looked for, except any that an order of spins or orbitals brings, so the crystal may be unstable against one.", "Its volume ends 7% smaller than in the measured structure from which it began. The calculation leaves out thermal and zero-point expansion.", "The strongest bonds, judged by their lengths, form separate C₁₃H₁₃O₃N₄ and ClO₄ groups, and the shortest contact between those is H–O at 1.86 Å. Between atoms other than H it is O–N at 2.74 Å.", "No moments survive from a start with parallel spins.", "The band gap is indirect, from Γ to the zone-boundary point k = (0.5, −0.5, 0). The least direct gap lies at a point near k = (0.15, −0.51, 0.32). Here k is in the reciprocal axes of the conventional cell."]}, "run_times": {"relaxation_and_ground_state": ["The learned potential PET-MAD, first guess at the structure, which DFT may not use (76 atoms): 57 s on 4 vCPUs (AMD EPYC).", "r²SCAN+rVV10 single point, 2 runs (76 atoms, 18 k-points, spin-polarised): 31 s each on 16 vCPUs (Intel Xeon).", "r²SCAN+rVV10 relaxation, 5 runs (76 atoms): from 19 s (12 k-points, 13 steps) to 2.3 min (18 k-points, 14 steps) on 16 vCPUs, summing to 4.9 min.", "r²SCAN+rVV10 single point with band energies, 3 runs (76 atoms, 18 k-points): from 27 s (bands at 15 k-points) to 68 s (bands at 69 k-points) on 16 vCPUs (Intel Xeon), summing to 2.1 min.", "Together these used 2.2 vCPU-hours."]}}